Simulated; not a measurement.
{"formula": "Ba3BPS7", "space_group": "Pnma", "property": "band gap under pressure", "method": {"name": "r²SCAN+rVV10, from cells of slightly less and more volume with the shape and atoms relaxed, at 0 K", "program": "dft", "known_error": "In our tests of r²SCAN on nine mostly stiff crystals without moments, the gap's dE/d ln V was on average 1.0 eV from the measured one and its dE/dP 7 meV per GPa, though a soft crystal's error per GPa can be many times that."}, "notes": ["The remaining notes are on the crystal's structure and ground state.", "The gap in r²SCAN+rVV10 is typically 20 to 30% too narrow, by our tests."], "caution": "Some of these results are doubtful; see the notes after them.", "values": {"gap_slope_with_pressure_meV_per_GPa": -23.1, "gap_slope_with_log_volume_eV": 0.85, "least_direct_gap_slope_with_log_volume_eV": 0.88, "hydrostatic_bulk_modulus_GPa": 36.8}, "structure": {"cell": {"a": 8.809, "b": 6.583, "c": 21.145}, "sites": [["Ba", "4c", 0.0054, 0.25, 0.1016], ["Ba", "4c", 0.4125, 0.25, 0.7753], ["Ba", "4c", 0.4891, 0.25, 0.076], ["B", "4c", 0.2599, 0.25, 0.2259], ["P", "4c", 0.2401, 0.25, 0.9433], ["S", "4c", 0.0939, 0.25, 0.8685], ["S", "4c", 0.2067, 0.25, 0.3094], ["S", "4c", 0.4655, 0.25, 0.9189], ["S", "8d", 0.213, 0.5023, 0.998], ["S", "8d", 0.2215, 0.5152, 0.6814]], "relaxed_in": "r²SCAN+rVV10", "starting_structure": "a measured one from the Crystallography Open Database"}, "ground_state": {"method": "r²SCAN+rVV10", "program": "dft", "energy_above_hull_meV_per_atom": 0, "band_gap_eV": 2.54, "magnetic_order": "none"}, "notes_on_the_results": {"notes": ["With 2% less and more volume (steps of 0.02 in ln V), and the shape and atoms relaxed, the pressure changes by +0.77 and −0.70 GPa, which is a bulk modulus of 36.8 GPa. Each 1% of volume changes a by 0.39%, b by 0.33% and c by 0.28%.", "The r²SCAN+rVV10 gap changes by −18 meV when squeezed and by +16 meV when stretched, so dE/d ln V is 0.85 eV and dE/dP is −23.1 meV per GPa.", "The least direct gap changes by −18 meV when squeezed and by +17 meV when stretched, so its dE/d ln V is 0.88 eV and its dE/dP is −24.1 meV per GPa.", "A slope of under 1 eV in the volume is within the method's error, so even its sign is unsure."]}, "run_times": {"this_property": ["r²SCAN+rVV10 relaxation in a fixed cell, 8 runs (48 atoms, 40 k-points): from 25 s (1 step) to 80 s (5 steps) on 16 vCPUs (AMD EPYC), summing to 6.7 min.", "r²SCAN+rVV10 single point with band energies, 3 runs (48 atoms, bands at 34 k-points): from 31 s (12 k-points) to 31 s (8 k-points) on 16 vCPUs (AMD EPYC), summing to 93 s.", "Together these used 2.2 vCPU-hours."]}}